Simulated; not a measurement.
{"formula": "Li2ZrO3", "space_group": "C2/c", "property": "electronic permittivity and Born charges", "method": {"name": "HSE06 perturbation theory, with the ions held, on the structure from r²SCAN", "program": "dft", "known_error": "In our tests of HSE06 on 19 crystals without moments, the electronic permittivity was typically 2% from the measured one, and at worst 35% too low."}, "notes": ["The indices and the reflectance, at normal incidence, hold well below the gap and above the vibrations, and the polarisability is by Clausius and Mossotti's relation. A single permittivity is a mean over directions, and the single index and the reflectance follow from the mean electronic permittivity. The principal indices are listed lowest first, and the birefringence is their spread.", "Tensors have x along a and y in the plane of a and b, and a Born tensor is that of the atom at its site's listed position, with a row for each direction of the field. An element's sites are numbered in the structure's order.", "The structure's stability wasn't tested in HSE06.", "The remaining notes are on the crystal's structure and ground state.", "The gap in r²SCAN is typically 20 to 30% too narrow, by our tests."], "structure": {"cell": {"a": 5.371, "b": 9.034, "c": 5.397, "beta": 112.03}, "sites": [["Li", "4e", 0, 0.2413, 0.25], ["Li", "4e", 0, 0.925, 0.25], ["Zr", "4e", 0, 0.5913, 0.25], ["O", "4c", 0.25, 0.25, 0], ["O", "8f", 0.2309, 0.4243, 0.5127]], "relaxed_in": "r²SCAN", "starting_structure": "a calculated one from the Materials Project"}, "values": {"electronic_permittivity": 3.7, "refractive_index": 1.92, "principal_refractive_indices": [1.86, 1.923, 1.988], "birefringence": 0.127, "reflectance_below_the_gap": 0.1, "electronic_polarisability_Å3_per_formula_unit": 6.87, "electronic_permittivity_tensor": [[3.47, 0, -0.08], [0, 3.7, 0], [-0.08, 0, 3.94]], "born_charges_e": [{"site": "Li1", "mean": 1.11, "tensor": [[1.08, 0, -0.02], [0, 1.22, 0], [-0.01, 0, 1.03]]}, {"site": "Li2", "mean": 1.09, "tensor": [[1.29, 0, 0.07], [0, 0.95, 0], [0.01, 0, 1.02]]}, {"site": "Zr", "mean": 5.13, "tensor": [[4.25, 0, -0.13], [0, 5.21, 0], [-0.08, 0, 5.92]]}, {"site": "O1", "mean": -2.58, "tensor": [[-1.97, 0.86, -0.69], [0.86, -3.06, 1.26], [-0.74, 1.24, -2.7]]}, {"site": "O2", "mean": -2.37, "tensor": [[-2.33, 0.1, 0.38], [0.08, -2.16, 0.62], [0.41, 0.65, -2.64]]}]}, "ground_state": {"method": "r²SCAN", "program": "dft", "energy_above_hull_meV_per_atom": 0, "magnetic_order": "none"}, "run_times": {"this_property": ["HSE06 single point (12 atoms, 3×3×3 k-mesh): 6 s on 16 vCPUs (AMD EPYC).", "HSE06 DFPT permittivity and Born charges with their ground state (12 atoms, 3×3×3 k-mesh, further k-points of its own for the field's response): 40 s on 16 vCPUs (AMD EPYC).", "Together these used 12 vCPU-minutes."]}}